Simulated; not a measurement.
{"formula": "Y3AgGeS7", "space_group": "P6_3", "property": "refractive index and optical absorption", "method": {"name": "r²SCAN by independent particles, moved to HSE06's gap, without excitons, local fields, phonons or spin–orbit coupling", "program": "dft", "known_error": "In our tests on 54 crystals with direct gaps over 1.2 eV, it missed the refractive index measured below the gap by 3% on average, while Abbe numbers were about a quarter too high, and absorption near the edge was often only half the measured."}, "notes": ["The onsets share the error of HSE06's gap. In our tests on 80 compounds of Cu or Ag, HSE06 missed the measured gap by 0.35 eV on average, and was usually too narrow.", "Coordinates of k are in the reciprocal axes of the conventional cell.", "The remaining notes are on the crystal's structure and ground state.", "r²SCAN puts Cu's and Ag's filled d levels too high, so such a compound's gap is typically 0.6 to 1.1 eV too narrow, and can close."], "values": {"refractive_index_at_long_wavelengths": 2.61, "electronic_permittivity": 6.81, "refractive_index_at_589_nm": 2.77, "refractive_index_at_589_nm_by_polarisation": {"across c": 2.78, "along c": 2.75}, "birefringence_at_long_wavelengths": 0.016, "birefringence_at_589_nm": 0.026, "abbe_number": 13, "onset_of_direct_absorption_at_1_per_μm_eV": 3.25, "onset_above_band_gap_eV": 0.3, "onset_of_direct_absorption_at_10_per_μm_eV": 3.68, "direct_absorption_at_589_nm_per_μm": 0, "efficiency_of_an_ideal_solar_cell_0.5_μm_thick_by_direct_absorption_percent": 2.4}, "structure": {"cell": {"a": 10.01, "c": 5.786}, "sites": [["Ag", "2a", 0, 0, 0], ["Y", "6c", 0.133, 0.3612, 0.3988], ["Ge", "2b", "1/3", "2/3", 0.8139], ["S", "2b", "1/3", "2/3", 0.1921], ["S", "6c", 0.1023, 0.5811, 0.6526], ["S", "6c", 0.1067, 0.2746, 0.9381]], "relaxed_in": "r²SCAN", "starting_structure": "a guess, made by putting other elements into another crystal's structure, and relaxing or resizing it with learned potentials"}, "ground_state": {"method": "r²SCAN", "program": "dft", "energy_above_hull_meV_per_atom": 14, "magnetic_order": "none"}, "notes_on_the_results": {"notes": ["Every transition is moved up by 0.62 eV, which makes the least direct gap 2.95 eV, as in HSE06. That is also its band gap, to within 0.02 eV.", "The transition across r²SCAN's least direct gap, at a point near k = (0, 0, 0.34), is forbidden or nearly so: its Kane energy 2|p|²/m is under 0.01 eV. The first transition at that point whose mean Kane energy is 1 eV or more lies 1.11 eV higher.", "Some polarisation reaches 1 per μm at 3.22 eV, and at 3.39 eV all of them do, a spread of 0.17 eV. By axis, it is first reached at 3.22 eV across c and 3.39 eV along c.", "Up to 10 eV, the mean ε₂, smoothed, has a peak of 11 at 5.1 eV.", "Sunlight (AM1.5G) offers 2.2 mA/cm² above the band gap of 2.94 eV, of which a film 500 nm thick on a mirror, with no reflection at its front, absorbs 1.0. With only the radiative loss of a perfect absorber with that gap, a film's efficiency would be 2.4%."]}, "run_times": {"this_property": ["HSE06 single point with band energies (24 atoms, 36 k-points, bands at 5 k-points): 83 s on 16 vCPUs (AMD EPYC).", "r²SCAN single point with independent-particle optics, 2 runs (24 atoms, 45 k-points): 49 s (1 k-point for the optics, 69 empty bands) and 31 min (126 empty bands) on 4 vCPUs (AMD EPYC).", "Together these used 2.5 vCPU-hours."]}}